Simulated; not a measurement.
{"formula": "EuCr2(P2O7)2", "space_group": "P-1", "property": "relaxed structure and formation energy", "method": {"name": "r²SCAN+U (U = 1 eV on Cr)", "program": "dft", "known_error": "On oxides and halides with a U in our tests, it missed measured formation enthalpies by 0.03 eV per atom and volumes by 1% on average. Its competing phases and elements may have used any of our builds. Put on one zero, their energies agreed within 0.13 meV per atom in nine of ten, but about one magnetic run in fifty ended in another state."}, "notes": ["The hull is built from a list of measured and predicted phases of these elements, in the same method. Most of those were relaxed by a learned potential and then loosely by DFT, which in a few left the potential's cell as it was.", "The energies of the metals with a U, and of O₂, F₂ and Cl₂, each have a shift that is fitted to measured formation enthalpies.", "A label such as Cr1 counts that element's sites, in the structure's order.", "r²SCAN can make the volume of a compound of divalent Eu 5% too small.", "r²SCAN+U can choose the wrong magnetic order, or give one to a crystal that really has none."], "caution": "Some of these results are doubtful; see the notes after them.", "values": {"formation_energy_eV_per_atom": -2.636, "energy_above_hull_meV_per_atom": 0, "band_gap_eV": 0.0, "states_at_fermi_level_per_eV_per_atom": 0.23, "unenhanced_sommerfeld_coefficient_mJ_per_K2_per_mol_of_atoms": 0.53, "density_g_per_cm3": 4.01, "volume_Å3_per_atom": 11.92, "magnetic_order": "ferromagnetic", "kind_of_order_is_decided_in_this_method": false, "net_moment_μB_per_formula_unit": 13.0, "dimensions_of_bonding": 3, "is_polar": false, "nearest_neighbours_Å": {"P–O": 1.49, "Cr–O": 1.95, "Eu–O": 2.47}, "neighbours": {"Eu": "8 O at 2.47 to 3.02 Å [2 more O at 3.40 Å]", "Cr1 and Cr2": "6 O at 1.95 to 2.04 Å [CrO₆ octahedron, angles 87 to 93°]", "P1 and P2": "4 O at 1.49 to 1.61 Å", "O1 and O7": "1 P at 1.51 to 1.55 Å, 1 Cr at 1.96 to 2.04 Å (P–O–Cr 123 to 155°) and 1 Eu at 2.73 to 3.02 Å", "O2 and O3": "1 P at 1.53 to 1.54 Å, 1 Cr at 1.96 to 2.04 Å (P–O–Cr 128 to 129°) and 1 Eu at 2.47 to 2.60 Å", "O4": "2 P at 1.59 and 1.61 Å (132° apart)", "O5 and O6": "1 P at 1.49 to 1.51 Å and 1 Cr at 1.95 Å (P–O–Cr 132 to 142°)"}, "shortest_distances_of_other_pairs_Å": {"Eu–P": 3.31, "Eu–Cr": 3.65}, "lowest_mixture_of_other_formulas": [{"formula": "CrPO4", "space_group": "Imma", "share_of_atoms": 0.457, "formation_energy_eV_per_atom": -2.47, "structure_is_from": "the Materials Project"}, {"formula": "Eu2P3O10", "space_group": "Cm", "share_of_atoms": 0.357, "formation_energy_eV_per_atom": -2.962, "structure_is_by_analogy": true}, {"formula": "Cr2P4O13", "space_group": "P2_1/c", "share_of_atoms": 0.181, "formation_energy_eV_per_atom": -2.445, "structure_is_from": "the Materials Project"}, {"formula": "P", "share_of_atoms": 0.005}], "energy_above_that_mixture_meV_per_atom": -6}, "structure": {"cell": {"a": 4.778, "b": 7.092, "c": 7.733, "alpha": 90.39, "beta": 87.9, "gamma": 72.97}, "sites": [["Eu", "1a", 0, 0, 0], ["Cr", "1b", 0, 0, 0.5], ["Cr", "1e", 0.5, 0.5, 0], ["P", "2i", 0.0407, 0.3761, 0.2432], ["P", "2i", 0.3813, 0.2347, 0.6971], ["O", "2i", 0.0961, 0.1841, 0.337], ["O", "2i", 0.1099, 0.6464, 0.9253], ["O", "2i", 0.1774, 0.1029, 0.7039], ["O", "2i", 0.1868, 0.452, 0.6475], ["O", "2i", 0.32, 0.4299, 0.2105], ["O", "2i", 0.382, 0.8148, 0.4417], ["O", "2i", 0.4902, 0.2438, 0.8822]], "relaxed_in": "r²SCAN+U (U = 1 eV on Cr)", "before_relaxation": {"source": "a guess, made by putting other elements into another crystal's structure, and relaxing or resizing it with learned potentials", "space_group": "P-1", "cell": {"a": 4.8, "b": 7.033, "c": 7.844, "alpha": 89.95, "beta": 87.75, "gamma": 74.31}, "sites": [["Eu", "1a", 0, 0, 0], ["Cr", "1b", 0, 0, 0.5], ["Cr", "1e", 0.5, 0.5, 0], ["P", "2i", 0.0228, 0.3828, 0.2493], ["P", "2i", 0.384, 0.2282, 0.7012], ["O", "2i", 0.0877, 0.1977, 0.3523], ["O", "2i", 0.1348, 0.6535, 0.9101], ["O", "2i", 0.1792, 0.0937, 0.706], ["O", "2i", 0.1991, 0.444, 0.6478], ["O", "2i", 0.293, 0.4438, 0.2043], ["O", "2i", 0.3759, 0.8234, 0.4303], ["O", "2i", 0.4769, 0.242, 0.8863]]}}, "notes_on_the_results": {"notes": ["DFT reaches this structure both by itself and after a learned potential has taken the relaxation's first steps. No distortion of lower symmetry was looked for, except any that an order of spins or orbitals brings, so the crystal may be unstable against one.", "The states at the Fermi level are averaged over about 0.1 eV. Its bands overlap so little that this average may be what gives it most of them, so they and the Sommerfeld coefficient are only rough.", "Through its 8 O, Eu shares edges with 4 Cr and 2 P, and corners with 4 P. Through its 6 O, each Cr shares edges with 2 Eu, and corners with 6 P. Through its 4 O, P1 shares an edge with 1 Eu, and corners with 3 Cr and 1 P (P–O–P 132°). Through its 4 O, P2 shares corners with 2 Eu, 3 Cr and 1 P (P–O–P 132°).", "The formation energy is relative to distorted bcc Eu (antiferromagnetic in r²SCAN), Cr's fitted energy, black P (measured enthalpies usually start from red P or else from white P, which lies higher) and O₂'s fitted energy.", "Another structure of this formula, one built by analogy with a form of BaCr₂P₄O₁₄, in space group P-1 too, lies 3 meV per atom above the crystal, which counts as a tie, and its volume is about 6% larger.", "The magnetic order is undecided, since the lowest states are too close to rank with confidence.", "Occupations of the d shells' natural orbitals, out of 1 for each spin, with U = 1 eV on Cr: Cr1, majority 0.98 × 2, 0.97, 0.29, 0.27 and minority 0.22, 0.20, 0.08 × 2, 0.07; Cr2, majority 0.98 × 3, 0.29 × 2 and minority 0.23, 0.21, 0.09, 0.08, 0.06.", "The electrons with a U may settle in several states, and this is the lowest that a search found in this cell.", "Any gap is under 0.05 eV, as the valence and conduction bands touch or nearly do. r²SCAN puts europium's filled 4f states too high, which often closes a gap, and then makes its magnetic order unreliable. In that functional the crystal's electrons nearly fill whole bands, so the real one may well be a semiconductor."]}, "run_times": {"relaxation_and_ground_state": ["The learned potential PET-OMat, first guess at the structure, which DFT may not use (21 atoms): 13 s on 4 vCPUs (AMD EPYC).", "r²SCAN+U single point, 32 runs (spin-polarised): from 15 s (21 atoms, 140 k-points, light settings) to 3.4 min (21 atoms, 432 k-points) on 16 vCPUs, summing to 33 min.", "r²SCAN+U single point, 2 runs (21 atoms, 24 k-points, spin-polarised, light settings): 22 to 30 s each on 4 vCPUs (Intel Xeon).", "r²SCAN+U search for the lowest filling of the orbitals, 3 runs (21 atoms, 12 k-points, spin-polarised, light settings): 47 to 51 s each on 4 vCPUs, summing to 2.5 min.", "r²SCAN+U relaxation, 3 runs (21 atoms, spin-polarised): from 33 s (60 k-points, 6 steps) to 3.4 min (168 k-points, 7 steps) on 16 vCPUs (Intel Xeon), summing to 4.6 min.", "r²SCAN+U single point with band energies, 3 runs (21 atoms, 432 k-points, spin-polarised): from 1.8 min to 2.1 min (both of those: bands at 37 k-points) on 16 vCPUs (Intel Xeon), summing to 6.0 min.", "Together these used 12 vCPU-hours."]}}